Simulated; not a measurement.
{"formula": "C2H6N8O5", "space_group": "P-1", "property": "refractive index and optical absorption", "method": {"name": "r²SCAN+rVV10 by independent particles, moved to HSE06's gap, without excitons, local fields, phonons or spin–orbit coupling", "program": "dft", "known_error": "In our tests on three crystals of molecules or rare-gas atoms the refractive index was 6 to 9% too high, partly because their relaxed cells are denser than the measured ones."}, "notes": ["Local fields, which are strong in a molecule or a molecular ion, would lower the index most along its bonds, and can halve the birefringence, though they hardly changed a carbonate's.", "The onsets rest on HSE06's gap, which is too narrow in such crystals, and leave out excitons, which lower a real edge and so take back much of that error, or reverse it. In our two tests, that gap lay 0.3 and 0.4 eV above the measured edge of absorption.", "Coordinates of k are in the reciprocal axes of the conventional cell.", "The remaining notes are on the crystal's structure and ground state.", "In a crystal of molecules, the gap in r²SCAN+rVV10 was typically 35 to 45% narrower than by G₀W₀ in our tests."], "values": {"refractive_index_at_long_wavelengths": 1.74, "electronic_permittivity": 3.04, "refractive_index_at_589_nm": 1.78, "refractive_index_at_589_nm_by_polarisation": {"at 29° from b": 1.66, "at 19° from a": 1.78, "at 24° from c": 1.9}, "birefringence_at_long_wavelengths": 0.218, "birefringence_at_589_nm": 0.237, "abbe_number": 28, "onset_of_direct_absorption_at_1_per_μm_eV": 4.99, "onset_above_band_gap_eV": 0.08, "onset_of_direct_absorption_at_10_per_μm_eV": 5.08, "direct_absorption_at_589_nm_per_μm": 0, "efficiency_of_an_ideal_solar_cell_0.5_μm_thick_by_direct_absorption_percent": 0.0}, "structure": {"cell": {"a": 5.631, "b": 7.576, "c": 9.452, "alpha": 79.33, "beta": 88.4, "gamma": 77.42}, "sites": [["C", "2i", 0.0849, 0.2455, 0.4111], ["C", "2i", 0.1445, 0.1624, 0.5504], ["H", "2i", 0.0751, 0.7854, 0.9767], ["H", "2i", 0.1743, 0.2297, 0.3108], ["H", "2i", 0.1977, 0.3521, 0.8889], ["H", "2i", 0.297, 0.06, 0.6], ["H", "2i", 0.3313, 0.1563, -0.0012], ["H", "2i", 0.3301, 0.3623, 0.0462], ["O", "2i", 0.0159, 0.2877, 0.0712], ["O", "2i", 0.2577, 0.8979, 0.0408], ["O", "2i", 0.3717, 0.92, 0.2539], ["O", "2i", 0.4128, 0.7675, 0.706], ["O", "2i", 0.4538, 0.4944, 0.1508], ["N", "2i", 0.0427, 0.7628, 0.3709], ["N", "2i", 0.0492, 0.7949, 0.2227], ["N", "2i", 0.1311, 0.6357, 0.5814], ["N", "2i", 0.2122, 0.6369, 0.4488], ["N", "2i", 0.2335, 0.2891, 0.995], ["N", "2i", 0.2339, 0.8724, 0.1769], ["N", "2i", 0.264, 0.5152, 0.6937], ["N", "2i", 0.4105, 0.6032, 0.7484]], "relaxed_in": "r²SCAN+rVV10", "starting_structure": "a measured one from the Crystallography Open Database"}, "ground_state": {"method": "r²SCAN+rVV10", "program": "dft", "energy_above_hull_meV_per_atom": 690, "magnetic_order": "none"}, "notes_on_the_results": {"notes": ["Every transition is moved up by 1.09 eV, which makes the least direct gap 4.91 eV, as in HSE06. That is also its band gap.", "The transition across r²SCAN+rVV10's least direct gap, at the zone-boundary point k = (0.5, 0, 0), is forbidden or nearly so: its Kane energy 2|p|²/m is under 0.01 eV. The first transition at that point whose mean Kane energy is 1 eV or more lies 0.86 eV higher.", "Some polarisation reaches 1 per μm at 4.95 eV, and at 5.12 eV all of them do, a spread of 0.17 eV. The first polarisation lies at 43° from a and the last at 46° from c, 77° apart.", "Up to 12 eV, the mean ε₂, smoothed by 0.1 eV, has peaks of 5.3 at 5.9 eV, 3.0 at 6.7 eV and 1.3 at 8.0 eV.", "The remaining notes are on the crystal's structure and ground state.", "Its volume ends 5% smaller than in the measured structure from which it began. The calculation leaves out thermal and zero-point expansion."]}, "run_times": {"this_property": ["HSE06 single point with band energies (42 atoms, 18 k-points, bands at 8 k-points): 28 s on 16 vCPUs (AMD EPYC).", "r²SCAN+rVV10 single point with independent-particle optics (42 atoms, 60 k-points, 181 bands, k·p interpolation between the k-points): 37 s on 16 vCPUs (Intel Xeon).", "r²SCAN+rVV10 single point with independent-particle optics (42 atoms, 60 k-points, 1 k-point for the optics, 62 empty bands): 23 s on 16 vCPUs (AMD EPYC).", "Together these used 23 vCPU-minutes."]}}